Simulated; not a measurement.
{"formula": "LaRhPdIn", "space_group": "P-6m2", "property": "Bader charges", "method": {"name": "r²SCAN, with Bader's analysis of the density", "program": "our DFT code", "known_error": "In our tests on over 100 crystals, our DFT code's and VASP's mean charges of an element differed by 0.01 e in the median, and by about 0.3 e at most, in perchlorates, where our DFT code's match a calculation with all the electrons."}, "notes": ["A Bader charge is not an oxidation state: in a salt it's usually smaller, and in an alloy it also counts how the atoms share the space.", "Our own script averages the atoms' charges, and gives any maximum of the density on a bond between two like atoms of a non-metal or metalloid to those atoms.", "Electrons between the atoms, as in an electride, count as an atom's unless the density has a maximum there."], "structure": {"cell": {"a": 4.602, "c": 9.407}, "sites": [["La", "1a", 0, 0, 0], ["La", "1d", "1/3", "2/3", 0.5], ["Rh", "2g", 0, 0, 0.3184], ["Pd", "2h", "1/3", "2/3", 0.1701], ["In", "2i", "2/3", "1/3", 0.2574]], "relaxed_in": "r²SCAN", "starting_structure": "a calculated one from the Open Quantum Materials Database"}, "values": {"mean_charges_e": {"La": 1.51, "Rh": -0.95, "Pd": -0.83, "In": 0.28}, "mean_basin_volumes_Å3": {"La": 21.6, "Rh": 22.2, "Pd": 21.7, "In": 20.7}}, "ground_state": {"method": "r²SCAN", "program": "our DFT code", "energy_above_hull_meV_per_atom": 34, "magnetic_order": "none"}, "run_times": {"this_property": ["Our DFT code, r²SCAN single point with Bader charges (8 atoms, 726 k-points): 17 s on 4 vCPUs (AMD EPYC)."]}}